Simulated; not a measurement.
{"formula": "Tl6CdF8", "space_group": "R-3", "property": "Bader charges", "method": {"name": "r²SCAN, with Bader's analysis of the density", "program": "our DFT code", "known_error": "In our tests on over 100 crystals, our DFT code's and VASP's mean charges of an element differed by 0.01 e in the median, and by about 0.3 e at most, in perchlorates, where our DFT code's match a calculation with all the electrons."}, "notes": ["A Bader charge is not an oxidation state: in a salt it's usually smaller, and in an alloy it also counts how the atoms share the space.", "Our own script averages the atoms' charges, and gives any maximum of the density on a bond between two like atoms of a non-metal or metalloid to those atoms.", "The values leave out spin–orbit coupling.", "The remaining notes are on the crystal's structure and ground state.", "Without spin–orbit coupling, the gap in r²SCAN of a halide of Tl or Pb is typically about 10% too narrow.", "With spin–orbit coupling a gap in r²SCAN is usually too narrow, so it needn't be nearer the real one than the gap without."], "values": {"mean_charges_e": {"Tl": 0.81, "Cd": 1.47, "F": -0.79}, "mean_basin_volumes_Å3": {"Tl": 29.9, "Cd": 14.1, "F": 15.4}}, "structure": {"cell": {"a": 8.475, "c": 15.379}, "sites": [["Tl", "18f", 0.0452, 0.3045, 0.241], ["Cd", "3a", 0, 0, 0], ["F", "6c", 0, 0, 0.2672], ["F", "18f", 0.0395, 0.8016, 0.9194]], "relaxed_in": "r²SCAN", "starting_structure": "a calculated one from the Alexandria database"}, "ground_state": {"method": "r²SCAN", "program": "our DFT code", "energy_above_hull_meV_per_atom": 33, "magnetic_order": "none"}, "run_times": {"this_property": ["Our DFT code, r²SCAN single point with Bader charges (15 atoms, 162 k-points): 33 s on 4 vCPUs (Intel Xeon)."]}}